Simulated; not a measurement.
{"material": "amorphous Zr₉₀La₁₀ oxynitride with 50% N", "family": "amorphous high-κ oxides", "design": {"base": "Zr", "second": "La", "second_percent": 10, "third": null, "third_percent": 0, "fourth": null, "fourth_percent": 0, "nitrogen": 50}, "nominal_atomic_percent": {"La": 3.91, "N": 30.47, "O": 30.47, "Zr": 35.16}, "method": "One cell of this glass, which learned potentials quenched from the melt and DFT then relaxed. One cell's values scatter about the glass's. Springs kept the hot anions from pairing. So fast a quench leaves more disorder than a real glass has, and the composition may really crystallise or unmix. VASP then calculated the cells in r²SCAN+rVV10 at one k-point, without spin. A cell counts as relaxed if no force is over 0.15 eV/Å. A learned potential proposes how the ions follow a strain or a field, and directions in which it slides are pinned. That can leave one cell's modulus a fifth too high. The moduli are Voigt's averages, an upper bound. Neighbours are counted within 1.32 times the cation's usual distance to its three nearest anions, and their means are over the cations. The mean bond length averages each kind of bond's median. The formation energy is from the elements' crystals and molecules, whose runs had their own cutoff and k-meshes, with no correction. The electrons' responses are plain r²SCAN's. The spectrum is of independent electrons on a finer mesh, with the empty bands raised by HSE06's shift. Tauc's line is fitted where α is 30,000 to 200,000 per cm, and no gap is given where it ends well below the cells' lowest transitions. The index is at 633 nm, from ε∞ in a finite field, with that spectrum's dispersion.", "check_against_measurements": {"summary": "Against measurements on dense films and bulk glasses of oxides and oxynitrides, this method's mean error, and its root-mean-square error in a change, were: density 1% low and 5% (45 cases); Young's modulus 18% low and 21% (29 cases); index 1% high and 3% (34 cases); dielectric constant κ 3% low and 37% (76 cases); Tauc gap 13% low and 23% (31 cases, and 1 with no value). Over amorphous materials of all sorts, they were 1% high and 2% for 50 bond lengths, and 1% high and 13% for 53 coordination numbers. No formation energy or thermal conductivity was compared.", "properties": {"density": {"bar": "met", "least_change_taken_as_resolved": "12%"}, "Young's modulus": {"bar": "missed, with an error in a change of 21% (23% among films), against a bar of 11% and 64% for predicting no change", "least_change_taken_as_resolved": "26%"}, "refractive index": {"bar": "missed, with an error in a change of 4.1% among films, against a bar of 3.5% and 19% for predicting no change", "least_change_taken_as_resolved": "7%"}, "dielectric constant κ": {"bar": "missed, with an error in a change of 37% (45% among films), against a bar of 15% and 90% for predicting no change", "least_change_taken_as_resolved": "57%"}, "Tauc gap": {"bar": "missed, with an error in a change of 23%, against a bar of 9% and 39% for predicting no change", "least_change_taken_as_resolved": "26%"}, "mean bond length": {"bar": "missed, with an error in a change of 2.7% among films, against a bar of 2% and 22% for predicting no change", "least_change_taken_as_resolved": "4%"}, "mean coordination number": {"bar": "missed, with an error in a change of 13% (15% among films), against a bar of 10% and 69% for predicting no change", "least_change_taken_as_resolved": "17%"}}}, "known_limit": "In the comparison with measurements, five of nine films with much La or Zr had a calculated κ of 1.6 to 1.8 times the measured one, though two of LaLuO₃ had a third too little. So a rise in κ that comes from adding either may not be real.", "atoms_in_the_cell": {"La": 4, "N": 30, "O": 31, "Zr": 35}, "density_g_per_cm3": 5.539, "youngs_modulus_gpa": 145.81, "mean_coordination": 5.872, "mean_bond_length_angstrom": 2.196, "formation_energy_ev_per_atom": -2.643, "static_dielectric_constant": 27.671, "refractive_index": 2.55, "tauc_gap_ev": 2.894, "bulk_modulus_gpa": 115.017, "shear_modulus_gpa": 56.572, "electronic_dielectric_constant": 6.025, "hse06_gap_between_levels_at_gamma_ev": 3.066, "failures": [], "structure_from_the_learned_potential": {"cubic_cell_side_angstrom": 11.178, "positions_angstrom": {"La": [[6.171, 3.782, 0.059], [3.941, 5.907, 8.398], [9.145, 9.482, 1.942], [7.794, 7.195, 7.184]], "N": [[7.454, 5.1, 1.681], [4.387, 5.526, 3.156], [9.614, 4.405, 4.176], [4.318, 2.804, 5.05], [5.641, 0.169, 6.022], [10.478, 7.914, 0.229], [2.711, 0.817, 6.074], [4.201, 9.794, 0.031], [0.154, 2.617, 1.388], [6.081, 2.679, 2.475], [7.68, 7.837, 3.826], [4.945, 7.741, 1.714], [8.015, 10.898, 3.61], [5.273, 0.632, 8.822], [10.817, 8.111, 3.274], [11.108, 2.879, 9.833], [0.401, 9.757, 6.249], [1.686, 5.178, 1.731], [1.336, 4.679, 4.605], [2.449, 10.54, 3.37], [8.137, 2.387, 10.301], [1.481, 10.083, 9.844], [2.473, 1.472, 8.845], [10.438, 11.115, 0.1], [3.935, 3.864, 0.869], [9.885, 6.536, 6.028], [2.319, 1.241, 0.556], [5.277, 10.505, 3.127], [10.232, 5.799, 2.012], [7.545, 7.795, 0.829]], "O": [[8.297, 9.375, 6.176], [10.963, 0.127, 8.464], [8.081, 0.38, 8.143], [5.926, 8.513, 6.413], [1.916, 7.396, 8.479], [8.651, 5.387, 9.858], [9.394, 0.878, 6.024], [1.622, 7.552, 5.514], [8.967, 3.628, 7.203], [10.843, 10.914, 3.209], [7.687, 2.308, 4.808], [6.77, 9.548, 9.513], [7.849, 0.049, 0.712], [2.372, 4.612, 9.848], [0.548, 2.825, 6.673], [2.761, 2.05, 3.271], [5.096, 6.096, 10.766], [2.388, 7.812, 2.987], [2.383, 7.505, 0.292], [4.745, 8.039, 9.051], [10.037, 8.512, 8.29], [6.786, 5.171, 4.516], [8.73, 2.09, 2.386], [6.118, 5.584, 7.478], [3.19, 3.648, 7.29], [6.015, 2.899, 7.215], [3.93, 5.864, 5.95], [0.326, 2.12, 4.033], [5.617, 1.249, 0.22], [0.427, 5.278, 7.685], [3.353, 9.82, 7.911]], "Zr": [[5.801, 8.138, 10.972], [9.48, 6.668, 3.961], [0.108, 4.147, 2.858], [8.9, 6.321, 0.479], [10.745, 9.409, 10.067], [9.543, 1.753, 0.553], [7.26, 1.452, 6.555], [6.826, 9.594, 4.719], [0.641, 7.124, 1.628], [6.417, 6.641, 2.672], [4.296, 3.455, 2.908], [2.028, 2.797, 5.246], [5.365, 9.797, 7.868], [1.699, 10.901, 7.536], [9.276, 3.627, 9.155], [3.796, 9.395, 2.086], [7.763, 3.786, 3.331], [9.764, 10.382, 7.088], [1.957, 3.554, 0.39], [5.434, 4.486, 5.856], [6.661, 0.708, 2.247], [4.179, 1.776, 7.364], [1.418, 3.519, 8.411], [1.043, 9.221, 4.277], [10.446, 4.447, 6.072], [2.717, 6.176, 4.379], [3.923, 0.558, 10.536], [0.366, 7.394, 7.113], [4.05, 0.566, 4.48], [2.821, 8.634, 9.831], [0.85, 0.968, 10.238], [9.526, 1.115, 4.09], [1.244, 0.932, 2.431], [7.073, 0.43, 9.931], [3.657, 6.034, 1.179]]}}, "structure_relaxed_by_dft": {"cubic_cell_side_angstrom": 11.183, "positions_angstrom": {"La": [[6.213, 3.808, 0.07], [3.954, 5.91, 8.405], [9.145, 9.489, 1.95], [7.798, 7.224, 7.241]], "N": [[7.491, 5.115, 1.69], [4.386, 5.525, 3.144], [9.61, 4.418, 4.162], [4.337, 2.799, 5.048], [5.653, 0.217, 6.064], [10.471, 7.929, 0.234], [2.704, 0.81, 6.082], [4.215, 9.805, 0.014], [0.154, 2.625, 1.39], [6.09, 2.697, 2.467], [7.697, 7.845, 3.823], [4.95, 7.752, 1.702], [8.036, 10.892, 3.61], [5.298, 0.656, 8.859], [10.825, 8.113, 3.258], [11.102, 2.868, 9.848], [0.394, 9.708, 6.275], [1.699, 5.164, 1.73], [1.303, 4.677, 4.638], [2.457, 10.534, 3.369], [8.138, 2.402, 10.292], [1.454, 10.058, 9.859], [2.482, 1.455, 8.874], [10.428, 11.115, 0.083], [3.942, 3.852, 0.855], [9.871, 6.53, 6.039], [2.308, 1.242, 0.572], [5.295, 10.538, 3.149], [10.254, 5.805, 1.99], [7.554, 7.785, 0.832]], "O": [[8.294, 9.376, 6.182], [10.984, 0.139, 8.447], [8.091, 0.36, 8.146], [5.926, 8.546, 6.405], [1.936, 7.38, 8.431], [8.622, 5.388, 9.844], [9.432, 0.884, 6.027], [1.612, 7.55, 5.503], [8.917, 3.53, 7.176], [10.861, 10.903, 3.215], [7.705, 2.281, 4.794], [6.798, 9.539, 9.494], [7.858, 0.031, 0.708], [2.38, 4.626, 9.846], [0.526, 2.821, 6.68], [2.768, 2.039, 3.301], [5.125, 6.084, 10.771], [2.4, 7.804, 2.964], [2.383, 7.484, 0.259], [4.759, 8.036, 9.048], [10.013, 8.502, 8.289], [6.773, 5.163, 4.497], [8.716, 2.07, 2.368], [6.126, 5.605, 7.469], [3.146, 3.617, 7.282], [5.993, 2.926, 7.229], [3.906, 5.856, 5.959], [0.325, 2.121, 4.03], [5.638, 1.248, 0.257], [0.291, 5.246, 7.77], [3.375, 9.874, 7.961]], "Zr": [[5.815, 8.141, 10.96], [9.487, 6.697, 3.983], [0.114, 4.148, 2.846], [8.917, 6.324, 0.461], [10.722, 9.413, 10.076], [9.573, 1.764, 0.54], [7.323, 1.532, 6.595], [6.826, 9.615, 4.723], [0.642, 7.131, 1.611], [6.444, 6.665, 2.652], [4.294, 3.449, 2.901], [2.019, 2.806, 5.267], [5.388, 9.825, 7.868], [1.689, 10.905, 7.525], [9.28, 3.637, 9.132], [3.818, 9.41, 2.082], [7.76, 3.785, 3.336], [9.743, 10.395, 7.104], [1.967, 3.55, 0.37], [5.435, 4.506, 5.858], [6.686, 0.729, 2.237], [4.195, 1.764, 7.385], [1.377, 3.556, 8.418], [1.036, 9.227, 4.28], [10.418, 4.412, 6.069], [2.697, 6.176, 4.381], [3.94, 0.584, 10.573], [0.343, 7.422, 7.115], [4.074, 0.592, 4.515], [2.815, 8.633, 9.808], [0.868, 0.952, 10.231], [9.534, 1.114, 4.093], [1.268, 0.914, 2.459], [7.09, 0.431, 9.945], [3.657, 6.035, 1.169]]}}, "run_times": ["melt and quench on the learned potential PET-MAD-S 1.6 (with VASP's single points, to correct its pressure), 6 runs (95 to 100 atoms): 5,279 to 9,713 s each on 4 vCPUs (AMD EPYC).", "r²SCAN+rVV10 relaxation in VASP, 6 runs (95 to 100 atoms): 577 to 1,634 s each on 16 vCPUs (AMD EPYC, Intel Xeon).", "r²SCAN response to a field in VASP, 4 runs (97 to 100 atoms): 2,014 to 3,707 s each on 16 vCPUs (AMD EPYC, Intel Xeon).", "r²SCAN+rVV10 force constants in VASP, 4 runs (97 to 100 atoms): 648 to 979 s each on 16 vCPUs (AMD EPYC, Intel Xeon).", "r²SCAN+rVV10 elastic constants in VASP, 6 runs (95 to 100 atoms): 903 to 1,453 s each on 16 vCPUs (AMD EPYC, Intel Xeon).", "HSE06 levels in VASP, 4 runs (97 to 100 atoms): 395 to 538 s each on 16 vCPUs (AMD EPYC, Intel Xeon).", "r²SCAN optical spectrum in VASP, 4 runs (97 to 100 atoms): 706 to 1,297 s each on 16 vCPUs (AMD EPYC, Intel Xeon)."]}